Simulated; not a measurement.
{"formula": "Bi2Te3", "space_group": "R-3m", "property": "a first look at the phonon spectrum and its stability", "method": {"name": "harmonic phonons in a learned potential, starting from the crystal as relaxed in r²SCAN+rVV10", "program": "the learned potential PET-MAD", "settings": {"potential": "PET-MAD"}, "run_in": "PET-MAD", "by_quantity": ["standard entropy: PET-MAD, harmonic, on a structure that the potential relaxed and DFT didn't, at 298 K", "heat capacity: PET-MAD, harmonic, at constant volume, on a structure that the potential relaxed and DFT didn't, at 298 K", "highest phonon at Γ without LO–TO splitting: PET-MAD, harmonic, on a structure that the potential relaxed and DFT didn't"], "in_general": "The potential, and not DFT, relaxes the crystal. Force constants come from moving each atom in a supercell. A potential has no electric fields or spins, so the LO–TO splitting is missing. In PET-MAD, 14 of 217 non-magnetic crystals known at room temperature have imaginary modes, and nine in ten of the stable ones' entropies lie within 8% of measured ones (CRC Handbook; Robie and Hemingway, 1995). The potential gives the forces, and no DFT is run. Our own scripts relax the crystal, and find the force constants and frequencies at the calculated wavevectors. phonopy interpolates, and the scripts sum over its modes.", "caveats": ["The potential has no electric fields, so a polar insulator's LO–TO splitting is missing, and the top of its spectrum may be too low. PET-MAD learned no dispersion forces, so the low modes that move whole layers, chains or molecules are unsure."]}, "notes": ["Harmonic phonons in the learned potential PET-MAD, which learned r²SCAN, from moving each atom in a supercell at least 17 Å across. The potential itself relaxed the crystal, to 36.21 Å³ per atom, and every value here is for that structure, which DFT didn't relax. The potential has no electric fields, so a polar insulator's LO–TO splitting is missing, and the top of its spectrum may be too low. PET-MAD learned no dispersion forces, so the low modes that move whole layers, chains or molecules are unsure.", "Dispersion: every mode's frequency in cm⁻¹ along three lines from Γ, in the reciprocal axes of the conventional cell, up to the wave that doubles the primitive cell. A point with * is interpolated."], "values": {"has_no_imaginary_phonon_by_a_learned_potential": true, "lowest_optical_phonon_at_Γ_(negative_if_imaginary)_by_a_learned_potential_in_cm⁻¹": 38, "highest_phonon_at_Γ_without_the_LO_shift_by_a_learned_potential_in_cm⁻¹": 142, "lowest_phonon_among_the_waves_that_double_the_cell_(negative_if_imaginary)_by_a_learned_potential_in_cm⁻¹": 13, "most_imaginary_phonon_(negative_or_0_if_there_is_none)_by_a_learned_potential_in_cm⁻¹": 0, "top_of_the_phonon_spectrum_by_a_learned_potential_in_cm⁻¹": 148, "mean_phonon_frequency_by_a_learned_potential_in_cm⁻¹": 79, "ratio_of_the_lowest_phonon_gap's_upper_edge_to_its_lower_(1_if_there_is_no_gap)_by_a_learned_potential": 1, "zero-point_energy_by_a_learned_potential_in_meV_per_atom": 14.6, "vibrational_entropy_at_298_K_by_a_learned_potential_in_J/(K·mol_of_atoms)": 51.7, "harmonic_heat_capacity_at_298_K_by_a_learned_potential_in_J/(K·mol_of_atoms)": 24.6}, "structure": {"cell": {"a": 4.393, "c": 31.47}, "sites": [["Bi", "6c", 0, 0, 0.3982], ["Te", "3a", 0, 0, 0], ["Te", "6c", 0, 0, 0.2141]], "relaxed_in": "r²SCAN+rVV10", "starting_structure": "a measured one from the Crystallography Open Database"}, "notes_on_the_results": {"notes": ["Stability: no mode is imaginary at the wavevectors that were calculated, and the interpolation finds none between them, though it can miss a weak instability to a uniform strain.", "At Γ the optical modes are at 38 (×2), 58, 64 (×2), 98, 101 (×2), 103 (×2), 138 and 142 cm⁻¹. The whole spectrum's top is 148 cm⁻¹.", "On the zone's boundary, where a wave doubles the cell, the lowest mode at each point is 13 cm⁻¹ at q = (0, 0, 3/2), 32 cm⁻¹ at q = (1/2, 0, 1/2) and 33 cm⁻¹ at q = (0, 1/2, 1). The softest has 61% of its kinetic energy on Bi and 39% on Te, and moves the atoms mostly perpendicular to c. Bi moves furthest. Here q is in the reciprocal axes of the conventional cell.", "The spectrum has no gap wider than 6 cm⁻¹.", "The mean frequency is 79 cm⁻¹. By element it is 65 for Bi and 88 for Te. At 298 K the root-mean-square displacement along one axis, averaged over all directions, is 0.130 Å for Bi and 0.120 Å for Te.", "The zero-point energy is 14.6 meV per atom, and the vibrational free energy, with it, is −82 meV per atom at 298 K, −274 at 600 K and −589 at 1000 K. At 298 K the entropy is 51.7 and the heat capacity at constant volume 24.6 J/(K·mol of atoms), which is 99% of 3R. These leave out anharmonicity, thermal expansion and any part of the electrons or spins.", "Along (ζ, 0, 0), ζ = 0: 0 (×3), 38 (×2), 58, 64 (×2), 98, 101 (×2), 103 (×2), 138, 142; ζ = 3/8*: 37, 38, 45 (×2), 52, 64, 73, 80, 86, 93, 103, 107, 110, 120, 132; ζ = 3/4: 29, 31, 40, 42, 53, 57, 70, 71, 95, 98, 102, 110, 118, 124, 132; ζ = 9/8*: 16, 16, 29, 37, 45, 53, 70, 83, 93, 101, 103, 109, 110, 135, 139; ζ = 3/2: 33, 38, 47, 49, 52, 66, 77, 78, 95, 98, 102, 105, 106, 120, 128.", "Along (ζ, ζ, 0), ζ = 0: as above; ζ = 1/6*: 30, 37, 39, 48, 50, 59, 66, 82, 82, 101, 103, 109, 119, 121, 127; ζ = 1/4: 37, 38, 50, 52, 56, 65, 67, 77, 93, 103, 104, 107, 113, 113, 119; ζ = 1/3*: 41, 42, 50, 54, 56, 63, 74, 80, 84, 105, 106, 110, 110, 114, 114; ζ = 1/2: 33, 38, 47, 49, 52, 66, 77, 78, 95, 98, 102, 105, 106, 120, 128.", "Along (0, 0, ζ), ζ = 0: as above; ζ = 3/8*: 4 (×2), 7, 38 (×2), 57, 65 (×2), 101, 101 (×2), 103 (×2), 138, 143; ζ = 3/4*: 8 (×2), 14, 37 (×2), 55, 68 (×2), 100 (×2), 103 (×2), 106, 140, 145; ζ = 9/8*: 11 (×2), 18, 36 (×2), 53, 70 (×2), 100 (×2), 104 (×2), 110, 142, 147; ζ = 3/2: 13 (×2), 20, 36 (×2), 52, 71 (×2), 100 (×2), 103 (×2), 111, 143, 148."]}, "run_times": {"this_calculation": ["The learned potential PET-MAD, relaxation, and finite-displacement phonons in a supercell (160 atoms, 30 displacements): 25 s on 4 vCPUs (AMD EPYC).", "phonopy, phonon spectrum and thermal properties from given force constants (5 atoms): 1 s on 4 vCPUs (AMD EPYC).", "phonopy, phonon dispersion from given force constants (5 atoms): 1 s on 4 vCPUs (AMD EPYC).", "Together these used 1.8 vCPU-minutes."]}}